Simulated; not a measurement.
{"formula": "Sr2CuZn2", "space_group": "C2/m", "property": "relaxed structure and formation energy", "method": {"name": "r²SCAN", "program": "dft", "known_error": "On alloys and other crystals with few anions or none in our tests, it missed measured formation enthalpies by 0.05 eV per atom and volumes by 1.5% on average. Its competing phases and elements may have used one too. Put on one zero, their energies agreed within 0.13 meV per atom in nine of ten, but about one magnetic run in fifty ended in another state."}, "notes": ["A learned potential took the relaxation's first steps, and DFT finished it. No distortion of lower symmetry was looked for, except any that an order of spins or orbitals brings, so the crystal may be unstable against one.", "The hull is built from a list of measured and predicted phases of these elements, in the same method. Most of those were relaxed by a learned potential and then loosely by DFT, which in a few left the potential's cell as it was.", "In our tests the cohesive energies of 22 transition metals missed by 0.4 eV per atom on average, and a compound carries its elements' errors in proportion.", "The states at the Fermi level are averaged over about 0.1 eV.", "A label such as Sr1 counts that element's sites, in the structure's order.", "The formation energy is relative to fcc Sr (ferromagnetic in r²SCAN, unlike the real metal; the moments lower that metal by about 8 meV per Sr atom), fcc Cu and hcp Zn.", "Our list of phases has no other structure of this formula, so none was compared."], "structure": {"cell": {"a": 11.637, "b": 4.374, "c": 11.572, "beta": 115.38}, "sites": [["Sr", "4i", 0.0966, 0, 0.3913], ["Sr", "4i", 0.297, 0, 0.8578], ["Cu", "4i", 0.4288, 0, 0.1796], ["Zn", "4i", 0.0396, 0, 0.9114], ["Zn", "4i", 0.3887, 0, 0.3784]], "relaxed_in": "r²SCAN", "before_relaxation": {"source": "a calculated one from the Alexandria database", "space_group": "C2/m", "cell": {"a": 11.661, "b": 4.453, "c": 11.653, "beta": 115.92}, "sites": [["Sr", "4i", 0.0961, 0, 0.3916], ["Sr", "4i", 0.2986, 0, 0.8571], ["Cu", "4i", 0.4271, 0, 0.1787], ["Zn", "4i", 0.0418, 0, 0.9123], ["Zn", "4i", 0.3866, 0, 0.3793]]}}, "values": {"formation_energy_eV_per_atom": -0.158, "energy_above_hull_meV_per_atom": 27, "cohesive_energy_eV_per_atom": 2.24, "band_gap_eV": 0.0, "states_at_fermi_level_per_eV_per_atom": 0.58, "unenhanced_sommerfeld_coefficient_mJ_per_K2_per_mol_of_atoms": 1.36, "density_g_per_cm3": 4.61, "volume_Å3_per_atom": 26.61, "magnetic_order": "none", "dimensions_of_bonding": 3, "is_polar": false, "nearest_neighbours_Å": {"Cu–Zn": 2.52, "Sr–Zn": 3.17, "Sr–Cu": 3.24}, "neighbours": {"Sr1": "6 Zn at 3.17 to 3.46 Å, 2 Cu at 3.24 Å and 3 Sr (2 at 4.02 and 1 at 4.03 Å)", "Sr2": "4 Cu (2 at 3.30, 1 at 3.36 and 1 at 3.40 Å) and 7 Zn at 3.31 to 3.44 Å", "Cu": "3 Zn (2 at 2.52 and 1 at 2.54 Å) and 6 Sr at 3.24 to 3.40 Å", "Zn1": "2 Cu at 2.52 Å, 1 Zn at 2.58 Å and 6 Sr at 3.17 to 3.41 Å", "Zn2": "1 Cu at 2.54 Å, 1 Zn at 2.90 Å and 7 Sr at 3.22 to 3.46 Å"}, "lowest_mixture_of_other_formulas": [{"formula": "SrZn", "space_group": "Pnma", "share_of_atoms": 0.6, "formation_energy_eV_per_atom": -0.201, "structure_is_from": "the Materials Project"}, {"formula": "SrCu2Zn", "space_group": "R-3m", "share_of_atoms": 0.4, "formation_energy_eV_per_atom": -0.161, "structure_is_from": "OQMD"}], "energy_above_that_mixture_meV_per_atom": 27}, "notes_on_the_results": {"notes": ["The relaxed crystal is itself among the listed phases, one from Alexandria.", "No lower state came from starting with parallel spins."]}, "run_times": {"relaxation_and_ground_state": ["The learned potential PET-MAD, first guess at the structure, which DFT may not use (10 atoms): 17 s on 4 vCPUs (AMD EPYC).", "r²SCAN single point, 2 runs (10 atoms): 13 s (135 k-points, light settings) and 38 s (40 k-points, spin-polarised) on 4 vCPUs (AMD EPYC).", "r²SCAN single point, 3 runs (10 atoms): from 10 s to 18 s (both of those: 135 k-points, spin-polarised, light settings) on 16 vCPUs, summing to 42 s.", "r²SCAN relaxation, 2 runs (10 atoms, 5 steps): 15 s (180 k-points) and 24 s (400 k-points) on 16 vCPUs (AMD EPYC).", "r²SCAN single point with band energies (10 atoms, 200 k-points, bands at 278 k-points): 25 s on 16 vCPUs (AMD EPYC).", "Together these used 33 vCPU-minutes."]}}